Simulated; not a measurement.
{"formula": "ScFe4B", "space_group": "P6/mmm", "property": "Bader charges", "method": {"name": "r²SCAN, with Bader's analysis of the density", "program": "our DFT code", "known_error": "In our tests on over 100 crystals, our DFT code's and VASP's mean charges of an element differed by 0.01 e in the median, and by about 0.3 e at most, in perchlorates, where our DFT code's match a calculation with all the electrons."}, "notes": ["Sites are numbered by element in the order of the structure's list, and are given only where an element's atoms differ by 0.05 e or more.", "A Bader charge is not an oxidation state: in a salt it's usually smaller, and in an alloy it also counts how the atoms share the space.", "Our own script averages the atoms' charges, and gives any maximum of the density on a bond between two like atoms of a non-metal or metalloid to those atoms.", "Electrons between the atoms, as in an electride, count as an atom's unless the density has a maximum there.", "The remaining notes are on the crystal's structure and ground state.", "r²SCAN puts the magnetic metals Cr, Fe and Co too low in energy beside many of their compounds, so one that has been made can seem unstable, most of all where that element is among its competing phases.", "r²SCAN can give a metal moments that are too large, or that the real one lacks, and can choose the wrong order."], "structure": {"cell": {"a": 4.95, "c": 6.983}, "sites": [["Sc", "1a", 0, 0, 0], ["Sc", "1b", 0, 0, 0.5], ["Fe", "2c", "1/3", "2/3", 0], ["Fe", "6i", 0.5, 0, 0.2854], ["B", "2d", "1/3", "2/3", 0.5]], "relaxed_in": "r²SCAN", "starting_structure": "a calculated one from the Alexandria database"}, "values": {"mean_charges_e": {"Sc": 1.59, "Fe": -0.19, "B": -0.82}, "charges_of_unlike_sites_e": {"Fe1": -0.3, "Fe2": -0.16}, "mean_basin_volumes_Å3": {"Sc": 11.0, "Fe": 13.4, "B": 9.5}}, "ground_state": {"method": "r²SCAN", "program": "our DFT code", "energy_above_hull_meV_per_atom": 87, "magnetic_order": "ferromagnetic"}, "run_times": {"this_property": ["Our DFT code, r²SCAN single point with Bader charges (12 atoms, 700 k-points, spin-polarised): 34 s on 16 vCPUs (Intel Xeon)."]}}